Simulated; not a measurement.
{"formula": "La6CoNi3", "space_group": "P2_1/c", "property": "magnetic ground state among collinear orders", "method": {"name": "r²SCAN", "program": "dft", "known_error": "On metals of V to Ni other than oxides and halides in our tests, it told rightly whether a magnet has a net moment or is an antiferromagnet in 82 of 96, made strong magnets' net moments 14% too large on average, and gave moments to 13 of 22 that have no magnetic order. Its competing phases and elements may have used any of our builds. Put on one zero, their energies agreed within 0.13 meV per atom in nine of ten, but about one magnetic run in fifty ended in another state."}, "notes": ["r²SCAN puts the magnetic metals Cr, Fe and Co too low in energy beside many of their compounds, so one that has been made can seem unstable, most of all where that element is among its competing phases."], "structure": {"cell": {"a": 6.925, "b": 7.382, "c": 12.575, "beta": 122.89}, "sites": [["La", "4e", 0.086, 0.0759, 0.2473], ["La", "4e", 0.2595, 0.6812, 0.0817], ["La", "4e", 0.3832, 0.173, 0.0737], ["Co", "2a", 0, 0, 0], ["Ni", "2d", 0.5, 0, 0.5], ["Ni", "4e", 0.2966, 0.1015, 0.7566]], "relaxed_in": "r²SCAN", "starting_structure": "a calculated one from the Alexandria database"}, "values": {"magnetic_order": "none", "kind_of_order_is_decided_in_this_method": true, "net_moment_μB_per_formula_unit": 0.0}, "ground_state": {"method": "r²SCAN", "program": "dft", "energy_above_hull_meV_per_atom": 85}, "notes_on_the_results": {"notes": ["No lower state came from starting with parallel or opposed spins."]}}